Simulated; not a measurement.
{"formula": "VMoO5", "space_group": "P-1", "property": "a calculation that gave no result", "of": {"calculation": "the electrons' response", "settings": {"functional": "hse06"}}, "method": {"name": "the electrons' response in HSE06, for the crystal as relaxed in r²SCAN+U (U = 1 eV on V and 2.7 eV on Mo)", "program": "dft"}, "notes": ["The remaining notes are on the crystal's structure and ground state.", "r²SCAN+U can choose the wrong magnetic order, or give one to a crystal that really has none.", "A U can give moments to a compound with one d electron that really has none, as it does the metal SrVO₃, and VO₂, whose ions really pair.", "With a U, an order of the d orbitals can distort a crystal far more than it really does."], "caution": "The crystal's structure or ground state is in some doubt; see the notes after the results.", "structure": {"cell": {"a": 12.924, "b": 12.955, "c": 13.082, "alpha": 69.27, "beta": 69.09, "gamma": 64.13}, "sites": [["V", "2i", 0.0988, 0.2428, 0.0506], ["V", "2i", 0.1161, 0.4762, 0.5563], ["V", "2i", 0.1266, 0.768, 0.4462], ["V", "2i", 0.1469, 0.9975, 0.9507], ["V", "2i", 0.3583, 0.489, 0.0491], ["V", "2i", 0.3685, 0.7257, 0.5491], ["V", "2i", 0.3804, 0.0166, 0.4527], ["V", "2i", 0.3926, 0.2511, 0.9472], ["Mo", "2i", 0.0422, 0.5079, 0.1519], ["Mo", "2i", 0.1203, 0.0826, 0.3442], ["Mo", "2i", 0.1316, 0.1653, 0.6583], ["Mo", "2i", 0.2137, 0.7397, 0.8438], ["Mo", "2i", 0.2917, 0.7545, 0.1567], ["Mo", "2i", 0.3675, 0.3365, 0.3449], ["Mo", "2i", 0.3798, 0.4158, 0.6565], ["Mo", "2i", 0.4601, 0.992, 0.8429], ["O", "1a", 0, 0, 0], ["O", "1e", 0.5, 0.5, 0], ["O", "1f", 0.5, 0, 0.5], ["O", "1g", 0, 0.5, 0.5], ["O", "2i", 0.0084, 0.1735, 0.6231], ["O", "2i", 0.0081, 0.5166, 0.7003], ["O", "2i", 0.0147, 0.8382, 0.5739], ["O", "2i", 0.0514, 0.3899, 0.1086], ["O", "2i", 0.0573, 0.3593, 0.9118], ["O", "2i", 0.0725, 0.7306, 0.8822], ["O", "2i", 0.1179, 0.1072, 0.8035], ["O", "2i", 0.1222, 0.6326, 0.5043], ["O", "2i", 0.1252, 0.9393, 0.3665], ["O", "2i", 0.1267, 0.1262, 0.0048], ["O", "2i", 0.1309, 0.1535, 0.1998], ["O", "2i", 0.1354, 0.308, 0.6235], ["O", "2i", 0.1834, 0.5178, 0.1119], ["O", "2i", 0.1946, 0.8861, 0.0897], ["O", "2i", 0.2012, 0.8622, 0.883], ["O", "2i", 0.2376, 0.7311, 0.3049], ["O", "2i", 0.2401, 0.0753, 0.3844], ["O", "2i", 0.2404, 0.4308, 0.4198], ["O", "2i", 0.2515, 0.4307, 0.626], ["O", "2i", 0.2546, 0.2526, 0.998], ["O", "2i", 0.2568, 0.7529, 0.4975], ["O", "2i", 0.2638, 0.0737, 0.5843], ["O", "2i", 0.269, 0.7581, 0.6968], ["O", "2i", 0.3025, 0.6356, 0.1142], ["O", "2i", 0.3101, 0.6103, 0.9133], ["O", "2i", 0.3183, 0.984, 0.8839], ["O", "2i", 0.3581, 0.1965, 0.3831], ["O", "2i", 0.3671, 0.3634, 0.803], ["O", "2i", 0.3776, 0.8807, 0.5], ["O", "2i", 0.3798, 0.3763, 0.0015], ["O", "2i", 0.3811, 0.3963, 0.1973], ["O", "2i", 0.3942, 0.5548, 0.6125], ["O", "2i", 0.4325, 0.7651, 0.1182], ["O", "2i", 0.447, 0.135, 0.0819], ["O", "2i", 0.4488, 0.1184, 0.874], ["O", "2i", 0.4814, 0.9978, 0.3035], ["O", "2i", 0.493, 0.3227, 0.3796], ["O", "2i", 0.4953, 0.6846, 0.4144]], "relaxed_in": "r²SCAN+U (U = 1 eV on V and 2.7 eV on Mo)", "starting_structure": "a calculated one from the Alexandria database"}, "ground_state": {"method": "r²SCAN+U", "program": "dft", "energy_above_hull_meV_per_atom": 33, "magnetic_order": "ferrimagnetic", "kind_of_order_is_decided_in_this_method": false}, "notes_on_the_results": {"notes": ["It was stopped before it finished.", "The remaining notes are on the crystal's structure and ground state.", "The crystal's relaxation began in space group Pnma with 28 atoms in the primitive cell, and didn't keep that symmetry.", "The crystal lies 33 meV per atom above another structure of this formula, one from our own calculations in space group P4/n.", "Another structure of this formula, one from the Materials Project in space group P4/n, lies 14 meV per atom below the crystal.", "The magnetic order is undecided, since the lowest states are too close to rank with confidence. Its opposed V moments are equal, as in an antiferromagnet, and it counts as ferrimagnetic only because no symmetry relates their sites."]}, "run_times": {"this_calculation": ["HSE06 single point, out of memory (112 atoms, 8 k-points, spin-polarised): 84 s on 16 vCPUs (Intel Xeon)."]}}